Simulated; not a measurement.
{"formula": "Ba3CoO4", "space_group": "C2/c", "property": "refractive index and optical absorption", "method": {"name": "r²SCAN+U by independent particles, moved to HSE06's gap, without excitons, local fields, phonons or spin–orbit coupling", "program": "dft", "known_error": "We have no test on magnets, and in our tests on 54 other crystals with direct gaps over 1.2 eV, it missed the refractive index measured below the gap by 3% on average."}, "notes": ["In a magnet one shift for all transitions is crude, and those within an ion's own shell, which colour many such crystals, are missing.", "The onsets share the error of HSE06's gap. In our tests on 44 magnetic insulators of 3d metals, HSE06 missed the measured gap, mostly an edge of absorption, by 0.7 eV on average, and was usually too wide.", "Coordinates of k are in the reciprocal axes of the conventional cell.", "The remaining notes are on the crystal's structure and ground state.", "In our tests on oxides, the gap in r²SCAN with a U missed measured ones by 0.5 eV on average, and was about as often too wide as too narrow.", "r²SCAN+U can choose the wrong magnetic order, or give one to a crystal that really has none.", "With a U, an order of the d orbitals can distort a crystal far more than it really does."], "caution": "The crystal's structure or ground state is in some doubt; see the notes after the results.", "structure": {"cell": {"a": 11.942, "b": 7.858, "c": 7.214, "beta": 118.21}, "sites": [["Ba", "4e", 0, 0.6681, 0.25], ["Ba", "8f", 0.2055, 0.0378, 0.6635], ["Co", "4e", 0, 0.2578, 0.25], ["O", "4c", 0.25, 0.25, 0], ["O", "4e", 0, 0.0153, 0.25], ["O", "8f", 0.1181, 0.3615, 0.4889]], "relaxed_in": "r²SCAN+U (U = 2.3 eV on Co)", "starting_structure": "a guess, made by putting other elements into another crystal's structure, and relaxing or resizing it with learned potentials"}, "values": {"refractive_index_at_long_wavelengths": 1.99, "electronic_permittivity": 3.95, "refractive_index_at_589_nm": 2.04, "refractive_index_at_589_nm_by_polarisation": {"at 29° from a": 2.03, "at 57° from c": 2.04, "along b": 2.06}, "birefringence_at_long_wavelengths": 0.021, "birefringence_at_589_nm": 0.022, "abbe_number": 23, "onset_of_direct_absorption_at_1_per_μm_eV": 3.7, "onset_above_band_gap_eV": 0.3, "onset_of_direct_absorption_at_10_per_μm_eV": 4.19, "direct_absorption_at_589_nm_per_μm": 0, "efficiency_of_an_ideal_solar_cell_0.5_μm_thick_by_direct_absorption_percent": 0.7}, "ground_state": {"method": "r²SCAN+U", "program": "dft", "energy_above_hull_meV_per_atom": 17, "magnetic_order": "ferromagnetic", "kind_of_order_is_decided_in_this_method": false}, "notes_on_the_results": {"notes": ["Every transition is moved up by 0.91 eV, which makes the least direct gap 3.49 eV, as in HSE06. The band gap in HSE06 is 3.40 eV, and without phonons nothing is absorbed between the two.", "The transition across r²SCAN+U's least direct gap, at the zone-boundary point k = (1, 0, 0), is weak: its Kane energy 2|p|²/m is 0.04 eV, as a mean over polarisations. The first transition at that point whose mean Kane energy is 1 eV or more lies 2.36 eV higher.", "Some polarisation reaches 1 per μm at 3.59 eV, and at 3.78 eV all of them do, a spread of 0.19 eV. The first polarisation lies along b and the last at 53° from a, 90° apart. In between, the strongest absorption falls back to 1.0 per μm, at 3.66 eV.", "Up to 10 eV, the mean ε₂, smoothed, has peaks of 4.3 at 7.7 eV and 4.8 at 9.0 eV.", "The remaining notes are on the crystal's structure and ground state.", "The crystal's relaxation began in space group R-3c with 16 atoms in the primitive cell, and didn't keep that symmetry.", "The magnetic order is undecided, since the lowest states are too close to rank with confidence.", "The gap depends on the order: in r²SCAN+U and on the same k-points, another state, with opposed spins and no net moment, has a gap that is 0.09 eV wider."]}, "run_times": {"this_property": ["HSE06 single point with band energies (16 atoms, 3×3×3 k-mesh, bands at 7 k-points, spin-polarised): 66 s on 16 vCPUs (AMD EPYC).", "r²SCAN+U single point with independent-particle optics, 2 runs (16 atoms, 144 k-points, spin-polarised): 68 s (1 k-point for the optics, 69 empty bands) and 21 min (99 empty bands) on 16 vCPUs (AMD EPYC).", "Together these used 6.1 vCPU-hours."]}}